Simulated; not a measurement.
{"formula": "SrZr(PO4)2", "space_group": "P-1", "property": "point defect", "of": {"defect": "Mn on Zr's site"}, "method": {"name": "r²SCAN supercell at one k-point, searched from several starting structures in PBEsol, relaxed in VASP, given its energies by single points in our DFT code, corrected for its size, and set against HSE06's band edges", "program": "VASP 6.6.1 for the supercells' structures, with our DFT code for their energies, our DFT code for the band edges and the permittivity, and pydefect 0.10.1 for the correction", "known_error": "Twenty-nine levels of Ti to Cu, nearly all in tetrahedral semiconductors, were 0.2 eV from measured ones on average, but both in gaps of over 3.5 eV were 0.8 too high; formation energies were 0.5 eV off for Schottky and Frenkel pairs, nearly all in halides, and a like calculation of neutral oxygen vacancies was 0.8 eV off. All those tests but the oxygen vacancies' had VASP's energies for the supercells, and not our DFT code's. The cells weren't relaxed again in our DFT code, which would usually change the energies only slightly. A capture's relaxation and emission peak are more sensitive to that."}, "notes": ["Charges from +3 to −3 were calculated, in a supercell of 96 atoms whose images lie 10.8 Å apart. There, at one mean-value k-point, away from Γ, VASP relaxed 44 defect structures with PBEsol, and then, with r²SCAN, the best at each charge that the defect held. A relaxation stops, often at its first step in the second functional, once it is predicted to gain under 4 meV more in the first or 8 meV in the second, and that gain is counted. One that runs out of steps may have up to 50 meV left. The size correction (after Kumagai and Oba) uses a static permittivity of 8.6 to 11.8 by axis.", "The remaining notes are on the crystal's structure and ground state.", "The gap in r²SCAN is typically 20 to 30% too narrow, by our tests."], "caution": "Some of these results are doubtful; see the notes after them.", "structure": {"cell": {"a": 5.143, "b": 7.753, "c": 7.911, "alpha": 92.6, "beta": 95.97, "gamma": 90.35}, "sites": [["Sr", "2i", 0.1988, 0.0241, 0.2705], ["Zr", "2i", 0.1614, 0.5268, 0.2224], ["P", "2i", 0.2847, 0.2492, 0.872], ["P", "2i", 0.2995, 0.7098, 0.6251], ["O", "2i", 0.0617, 0.6858, 0.7281], ["O", "2i", 0.0878, 0.2574, 0.7091], ["O", "2i", 0.192, 0.4175, 0.9663], ["O", "2i", 0.2387, 0.0872, 0.961], ["O", "2i", 0.2697, 0.5803, 0.4732], ["O", "2i", 0.3105, 0.8971, 0.5778], ["O", "2i", 0.4301, 0.7266, 0.1679], ["O", "2i", 0.4518, 0.3335, 0.2594]], "relaxed_in": "r²SCAN", "starting_structure": "a calculated one from the Materials Project"}, "values": {"host_band_gap_eV": 6.1, "stable_charges": [0, -1, -2], "further_charges_may_be_stable": true, "transition_levels": [{"charges": "0/-1", "above_valence_band_eV": 2.68, "below_conduction_band_eV": 3.42}, {"charges": "-1/-2", "above_valence_band_eV": 3.66, "below_conduction_band_eV": 2.44}], "formation_energy_with_fermi_level_at_valence_band_top_eV": {"+3": 1.46, "0": 1.23, "-1": 3.91, "-2": 7.57}, "formation_energy_with_fermi_level_in_mid_gap_eV": 0.86, "growth_for_these_energies": {"favours_the_defect": "most", "chemical_potentials_from_elements_at_0_K_eV": {"Mn": -2.53, "Zr": -7.88}, "in_equilibrium_with": ["solid Sr₃(PO₄)₂ from the Materials Project", "solid SrZr₄(PO₄)₆ from the Materials Project", "solid MnO₂ from the Materials Project", "solid Sr₂P₂O₇ from the Materials Project"]}, "unpaired_electrons": {"0": 3, "-1": 4, "-2": 5}, "capture_of_a_carrier": {"charge_before": 0, "captures": "electron", "zero_phonon_line_eV": 3.42, "relaxation_energy_eV": 1.54, "mean_phonon_energy_meV": 87, "huang_rhys_factor": null, "classical_barrier_to_nonradiative_capture_eV": null, "emission_peak_if_radiative_eV": 1.88, "emission_width_at_300_K_eV": 0.89}}, "ground_state": {"method": "r²SCAN", "program": "our DFT code", "energy_above_hull_meV_per_atom": 5, "magnetic_order": "none"}, "notes_on_the_results": {"notes": ["Aligned by the mean electrostatic potential, HSE06's valence-band top lies 0.82 eV below r²SCAN's, and its conduction-band bottom 0.43 eV above r²SCAN's, whose gap is 4.85 eV with the supercell's settings. Unless it is said below, a deep level stays put while those edges move, so its depth changes by that edge's shift.", "The formation energies and levels are from single points in our DFT code with r²SCAN, at the same k-point, on the structures that VASP relaxed: the perfect cell's and the defect's at charges of +3, 0, −1, −2 and −3. The elements' energies are our DFT code's too, as the chemical potentials are. The structures, the spins, the orbitals that decide which states count and the relaxation that follows a capture are VASP's. So are r²SCAN's own gap and band edges above, and the energy by which the perfect crystal traps a carrier, which therefore compares only roughly with the energies here. Any other structure's energy is VASP's, plus the two codes' difference at the nearest of those charges.", "No positive state was found to be stable in the gap (though the crossing (+3/0) lies only 0.08 eV inside the valence band).", "At a charge of 0, with three unpaired electrons and 94% of the atoms' spin on one Mn, it has 6 O at 1.83 to 2.00 Å, where Zr had 7 O at 2.03 to 2.29 Å (of which 1 O is now 3.17 Å away), and lies 0.3 Å off the site. At a charge of −1, with four unpaired electrons and 96% of the atoms' spin on one Mn, it has 6 O at 1.86 to 2.27 Å, where Zr had 7 O at 2.03 to 2.29 Å (of which 1 O is now 3.10 Å away), and lies 0.3 Å off the site. At a charge of −2, with five unpaired electrons and 96% of the atoms' spin on one Mn, it has 6 O at 2.03 to 2.37 Å, where Zr had 7 O at 2.03 to 2.29 Å (of which 1 O is now 2.65 Å away).", "These energies put the crystal 5 meV per atom above its competing phases of other formulas, which is within the functional's error, so it is taken as level with them, which narrows the chemical potentials' range or fixes them.", "At a charge of 0 the defect can capture an electron from the conduction-band bottom, which frees 3.42 eV. The atoms then move, by 3.9 amu^½ Å in mass-weighted distance, and give 1.54 eV to phonons, so the emission peaks at 1.88 eV. Of that relaxation, 0.42 eV is the correction for the cell's size, mostly for the ions' polarisation beyond it. The motion and its forces are only those within the cell. By the forces that set off that motion, the phonons' mean energy is 87 meV. That makes the band 0.86 eV wide at half its height in the cold, and 0.89 eV at 300 K. The classical barrier to capture and the Huang–Rhys factor are too sensitive to the small forces that were left on the initial structure to be given. Any error in HSE06's gap passes into these energies. Stiff modes rule the phonons' mean energy, so a Huang–Rhys factor made from it would be a lower bound. This isn't the light of a transition within Mn's own d or f shells, which wasn't calculated. The electron is taken from its band's edge, though by this method it first traps itself in this crystal, by 0.94 eV, which would lower the zero-phonon line by as much. In our tests in GaN, this method's emission peaks were 0.15 to 0.9 eV too low.", "At a charge of −1, −2 and −3 at least one starting structure didn't settle, or rearranged the whole cell, and is left out. Where Mn has a partly filled d or f shell, its levels are less sure, since r²SCAN misplaces such a shell. At a charge of +3 a state with four unpaired electrons lay lowest in PBEsol, but had some of its charge in a band. So the one that was kept, with no unpaired electrons, may be an excited state, and that charge more stable than it seems.", "With the Fermi level at the valence-band top, the formation energy is 17.49 eV at a charge of −3. By these runs that charge is never stable, and in a larger cell the defect may not keep it.", "O₂ is taken as no richer than at 1000 K and 1 bar, and all else is at 0 K. With the Fermi level less than 2.31 eV below the conduction-band bottom its energy is below zero, so it would form until it had pushed the Fermi level back.", "Only the nearest neighbours are listed, so longer bonds may be left out. HSE06 often makes so wide a gap too narrow, by a few tenths of an eV or, in the widest, by over 2 eV, so levels may lie further from one edge or both than is given, and one just inside the true gap may be missed. The edges' error also passes into the formation energies of charged states, and of those with a shallow or localised carrier."]}, "run_times": {"this_property": ["Our DFT code, r²SCAN single point (24 atoms, 36 k-points): 18 s on 4 vCPUs (Intel Xeon).", "Our DFT code, HSE06 single point with band energies (24 atoms, 16 k-points, bands at 2 k-points): 95 s on 16 vCPUs (AMD EPYC).", "Our DFT code, r²SCAN single point with band energies (24 atoms, 64 k-points, bands at 4 k-points): 11 s on 16 vCPUs (AMD EPYC).", "Our DFT code, r²SCAN DFPT Γ-point phonons, permittivity and Born charges with their ground state (24 atoms, 36 k-points, further k-points of its own for the field's response): 63 s on 16 vCPUs (AMD EPYC).", "pydefect, finite-size charge corrections, 44 runs: 2 to 4 s each on 4 vCPUs, summing to 1.8 min.", "Our DFT code, r²SCAN single point, 6 runs (96 atoms, 1 k-point): from 57 s to 1.9 min (spin-polarised, charged cell) on 4 vCPUs (Intel Xeon), summing to 8.7 min.", "Its runs, timed or not, include those on the perfect crystal, and any on an element, but not those behind its hull of competing phases."]}}